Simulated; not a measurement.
{"formula": "SrSn2Se4", "space_group": "Fdd2", "property": "a calculation that gave no result", "of": "relaxed structure and ground state", "method": {"name": "r²SCAN", "program": "ABINIT 10.8.3", "in_general": "The crystal is relaxed with density functional theory in ABINIT, a plane-wave PAW code, using r²SCAN, a meta-GGA functional, with spin. DFT starts from a learned potential's guess (PET-MAD or PET-OMat) where that lies near the starting structure, and from the starting structure too where the guess goes far. A few collinear magnetic orders are tried wherever a moment survives, and the relaxation keeps the starting symmetry unless such an order lowers it. All this is at 0 K, for perfectly ordered crystals, without zero-point energy, spin–orbit coupling, a Hubbard U or long-range dispersion forces. ABINIT's PAW files are the JTH set, which was made with PBE."}, "notes": ["Its times may leave out other runs that it had begun."], "structure": {"relaxed_in": null, "starting_structure": "a measured one from the Crystallography Open Database", "before_relaxation": {"space_group": "Fdd2", "cell": {"a": 21.892, "b": 21.893, "c": 13.547}, "sites": [["Sr", "8a", 0, 0, 0], ["Sr", "8a", 0, 0, 0.4948], ["Sr", "16b", 0.0018, 0.2473, 0.9958], ["Sn", "16b", 0.0683, 0.1254, 0.2067], ["Sn", "16b", 0.0741, 0.3748, 0.2785], ["Sn", "16b", 0.1127, 0.3761, 0.7489], ["Sn", "16b", 0.114, 0.1246, 0.7488], ["Se", "16b", 0.0317, 0.3755, 0.6107], ["Se", "16b", 0.0337, 0.1231, 0.8794], ["Se", "16b", 0.0359, 0.127, 0.3844], ["Se", "16b", 0.0369, 0.3743, 0.0979], ["Se", "16b", 0.1205, 0.2153, 0.6332], ["Se", "16b", 0.121, 0.0355, 0.6299], ["Se", "16b", 0.1222, 0.2156, 0.1301], ["Se", "16b", 0.1227, 0.034, 0.1329]]}}, "notes_on_the_results": {"notes": ["Our own script stopped ABINIT's run of band energies, because its log had been silent for 30 minutes. But ABINIT logs only the first k-point of such a run, so it was probably still working. That is listed as an error, though the stop was ours."]}, "run_times": {"this_calculation": ["The learned potential PET-MAD, first guess at the structure, which DFT may not use (56 atoms): 29 s on 4 vCPUs (AMD EPYC).", "ABINIT, r²SCAN single point, 3 runs (56 atoms): from 38 min (4 k-points, spin-polarised, light settings) to 48 min (16 k-points) on 16 vCPUs (AMD EPYC), summing to 2.1 h.", "The learned potential PET-OMat, finite-difference Hessian to precondition DFT's relaxation, 2 runs (56 atoms): 19 s each on 4 vCPUs (AMD EPYC).", "ABINIT, r²SCAN relaxation (56 atoms, 4 k-points, 5 steps): 3.3 h on 16 vCPUs (AMD EPYC).", "ABINIT, r²SCAN relaxation, unfinished (56 atoms, 4 k-points): 8.0 h on 16 vCPUs (AMD EPYC).", "ABINIT, r²SCAN single point with band energies, unfinished, 2 runs (56 atoms): 96 min (2×2×2 k-mesh) and 1.7 h (16 k-points) on 16 vCPUs (AMD EPYC).", "Together these used 268 vCPU-hours."]}}